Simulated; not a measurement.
{"formula": "Cs5BiMo4O16", "space_group": "C2/c", "property": "point defect", "of": {"defect": "Bi on Mo's site", "site": ["Mo", "8f", 0.2094, 0.3122, 0.6386]}, "method": {"name": "DD-RSH-CAM supercell at one k-point, with the atoms held where r²SCAN left them after a search in PBEsol, and corrected for its size", "program": "VASP 6.6.1, with our DFT code for the band gap and the permittivities, and pydefect 0.10.1 for the correction"}, "notes": ["Each charge's spin was chosen at a k-point that splits degenerate levels, and in PBEsol unless another came close there, so a higher one may be the true one. Only the nearest neighbours are listed, so longer bonds may be left out.", "The remaining notes are on the crystal's structure and ground state.", "With spin–orbit coupling a gap in r²SCAN is usually too narrow, so it needn't be nearer the real one than the gap without."], "caution": "Some of these results are doubtful; see the notes after them.", "values": {"host_band_gap_eV": 6.64, "stable_charges": null, "transition_levels": [{"charges": "+3/0", "above_valence_band_eV": null, "below_conduction_band_eV": null}, {"charges": "0/-1", "above_valence_band_eV": 3.73, "below_conduction_band_eV": 2.91}]}, "structure": {"cell": {"a": 8.393, "b": 25.449, "c": 10.475, "beta": 109.98}, "sites": [["Cs", "4e", 0, 0.0606, 0.25], ["Cs", "8f", 0.1106, 0.4405, 0.9434], ["Cs", "8f", 0.121, 0.1879, 0.948], ["Bi", "4e", 0, 0.3043, 0.25], ["Mo", "8f", 0.2094, 0.3122, 0.6386], ["Mo", "8f", 0.2247, 0.0725, 0.6468], ["O", "8f", 0.0027, 0.0753, 0.5799], ["O", "8f", 0.0268, 0.31, 0.4829], ["O", "8f", 0.1084, 0.1792, 0.4024], ["O", "8f", 0.1918, 0.363, 0.7453], ["O", "8f", 0.1893, 0.3658, 0.2648], ["O", "8f", 0.1996, 0.4388, 0.4862], ["O", "8f", 0.2119, 0.4809, 0.2419], ["O", "8f", 0.2284, 0.2511, 0.727]], "relaxed_in": "r²SCAN", "starting_structure": "a calculated one from the Materials Project"}, "ground_state": {"method": "r²SCAN", "program": "our DFT code", "energy_above_hull_meV_per_atom": 0, "magnetic_order": "none"}, "notes_on_the_results": {"notes": ["Charges from +3 to −1 were calculated, in a supercell of 104 atoms whose images lie 11.0 Å apart. There, at one mean-value k-point, away from Γ, VASP relaxed 22 defect structures with PBEsol, and then, with r²SCAN, the best at each charge that the defect held. A relaxation stops, often at its first step in the second functional, once it is predicted to gain under 4 meV more in the first or 8 meV in the second, and that gain is counted. One that runs out of steps may have up to 50 meV left. The size correction (after Kumagai and Oba) uses a static permittivity of 7.6 to 14.1 by axis. Of two sites it is on the one that is lowest at a charge of −1, by 0.49 eV in PBEsol. Its other charges were started only there, and on another site its levels may differ.", "VASP then ran DD-RSH-CAM on five of the defect's structures and on the perfect cell, with the atoms held. Those are the states that were stable in r²SCAN or might become so, and the hybrid hasn't tested any other charge. The valence-band top is the perfect cell's highest level, moved by r²SCAN's step from its k-point to the true top, and the gap of 6.6 eV is DD-RSH-CAM's by our DFT code. These values leave out spin–orbit coupling, which narrows the ground state's gap by 0.45 eV. DD-RSH-CAM's share of exact exchange falls from 100% at short range to 32% at long range, which is the inverse of the crystal's electronic permittivity, and is half way between at 0.4 Å. Where a band edge is made of d levels whose shell isn't full, DD-RSH-CAM's gap can be far too wide: by 1 to 3 eV in the monoxides from MnO to NiO (Liu et al., 2020, J. Phys.: Condens. Matter 32, 015502). In our tests it is 0.7 eV too wide in TiO₂, whose shell is empty, and in LiCoO₂, whose cobalt has no moment, it is 6.5 eV where HSE06 gives 4.2.", "The study in r²SCAN has these doubts. The closed shell at a charge of +1 came out unstable beside a stable open one, from whose structure it wasn't started. So a lower form or spin of it may have been missed, and its energy and levels aren't settled. A separate search, for the crystal's doping limits, found this defect lower, with a formation energy at the valence-band top of 8.56 eV at a charge of −2 and 12.24 eV at −3, though perhaps on another site. So a stable charge or a level may be missing or wrong here. The hybrid ran only on its structures, so a level beside a charge of +1 isn't settled here either.", "As the Fermi level rises through the gap, the defect's charge seems to go from +3 to 0, then −1. (+3/0) isn't settled, and came out 2.27 eV above the valence-band top and 4.37 eV below the conduction-band bottom. It takes more than one electron at once (negative U), and there the charge +2 lies 0.28 eV higher and +1 lies 1.28 eV higher. (0/−1) lies 3.73 eV above the valence-band top and 2.91 eV below the conduction-band bottom.", "Counting from the valence-band top, the study from r²SCAN's energies, in HSE06's gap of 4.9 eV, has (+3/+2) at 0.82 eV; (+2/0) at 1.13 eV; (0/−1) at 1.90 eV. That puts (+3/+2) 4.05 eV, (+2/0) 3.74 eV and (0/−1) 2.97 eV below HSE06's conduction-band bottom. Not all of that study's levels are settled.", "At a charge of −1, it has 4 O at 1.98 to 2.06 Å, where Mo had 4 O at 1.74 to 1.82 Å, and one O atom has moved 0.9 Å off its site. At a charge of 0, with one unpaired electron and 91% of the atoms' spin on two O, it has 3 O at 2.05 to 2.28 Å, where Mo had 4 O at 1.74 to 1.82 Å (of which 1 O is now 3.05 Å away), and lies 0.4 Å off the site, and one O atom has moved 3.0 Å off its site, and two O have formed a bond of 1.33 Å. At a charge of +3, with two unpaired electrons and 94% of the atoms' spin on two O, it has 3 O at 2.01 to 2.23 Å, where Mo had 4 O at 1.74 to 1.82 Å (of which 2 O are now 2.64 to 3.17 Å away), and lies 0.6 Å off the site, and one O atom has moved 3.0 Å off its site, and two O have formed a bond of 1.23 Å.", "At a charge of +3, DD-RSH-CAM leaves a force of 3.4 eV/Å, net of any in the perfect cell, on an atom, so that state might gain up to some tenths of an eV by relaxing.", "The remaining notes are on the crystal's structure and ground state.", "The ground state's band edges weren't searched for again with spin–orbit coupling, so its gap with that may be too wide.", "Without spin–orbit coupling, a wide gap in r²SCAN of an oxide of Bi is typically within about 10% of the measured edge of absorption."], "on_the_method": {"known_error": "This sort of defect wasn't checked systematically, but donors' levels deeper than 0.1 eV were 0.4 eV from measured ones on average, and anion vacancies' 0.2 eV."}}, "run_times": {"this_property": ["Our DFT code, r²SCAN DFPT permittivity and Born charges with their ground state (52 atoms, 10 k-points, further k-points of its own for the field's response): 2.2 min on 16 vCPUs (Intel Xeon).", "Our DFT code, RPA@r²SCAN dielectric matrix at one q-point with its ground state (52 atoms, 1 k-point, 4,386 empty bands, 100 eV screening cutoff): 9.1 min on 16 vCPUs (Intel Xeon).", "Our DFT code, DD-RSH-CAM single point (52 atoms, 6 k-points): 6.8 min on 32 vCPUs (Intel Xeon).", "Our DFT code, DD-RSH-CAM's screened stand-in single point with band energies (52 atoms, 6 k-points, bands at 1 k-point): 6.4 min on 32 vCPUs (Intel Xeon).", "Our DFT code, r²SCAN single point (52 atoms, 10 k-points): 12 s on 16 vCPUs (AMD EPYC).", "Our DFT code, HSE06 single point with band energies (52 atoms, 6 k-points, bands at 1 k-point): 6.3 min on 32 vCPUs (Intel Xeon).", "Our DFT code, r²SCAN single point with band energies (52 atoms, 20 k-points, bands at 4 k-points): 53 s on 16 vCPUs (Intel Xeon).", "Our DFT code, r²SCAN DFPT Γ-point phonons, permittivity and Born charges with their ground state (52 atoms, 10 k-points, further k-points of its own for the field's response): 4.5 min on 16 vCPUs (AMD EPYC).", "pydefect, finite-size charge corrections, 26 runs: 1 to 3 s each on 4 vCPUs, summing to 61 s.", "Its runs, timed or not, include those on the perfect crystal, and the semilocal search for the defect's structures."]}}